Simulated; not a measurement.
{"formula": "C2H10Cl2N2", "space_group": "P2_1/c", "property": "Bader charges", "method": {"name": "r²SCAN+rVV10, with Bader's analysis of the density", "program": "our DFT code", "known_error": "In our tests on over 100 crystals, our DFT code's and VASP's mean charges of an element differed by 0.01 e in the median, and by about 0.3 e at most, in perchlorates, where our DFT code's match a calculation with all the electrons."}, "notes": ["Sites are numbered by element in the order of the structure's list, and are given only where an element's atoms differ by 0.05 e or more.", "A Bader charge is not an oxidation state: in a salt it's usually smaller, and in an alloy it also counts how the atoms share the space.", "Our own script averages the atoms' charges, and gives any maximum of the density on a bond between two like atoms of a non-metal or metalloid to those atoms.", "The remaining notes are on the crystal's structure and ground state.", "In a crystal of molecules, the gap in r²SCAN+rVV10 was typically 35 to 45% narrower than by G₀W₀ in our tests."], "values": {"mean_charges_e": {"C": 0.28, "H": 0.33, "N": -1.16, "Cl": -0.76}, "charges_of_unlike_sites_e": {"H1": 0.49, "H2": 0.49, "H3": 0.48, "H4": 0.08, "H5": 0.08}, "mean_basin_volumes_Å3": {"C": 8.0, "H": 3.8, "N": 13.2, "Cl": 32.8}}, "structure": {"cell": {"a": 4.311, "b": 6.834, "c": 9.914, "beta": 90.92}, "sites": [["C", "4e", 0.1156, 0.0764, 0.0242], ["H", "4e", 0.1064, 0.1489, 0.6166], ["H", "4e", 0.1818, 0.7028, 0.3346], ["H", "4e", 0.195, 0.6893, 0.9887], ["H", "4e", 0.2525, 0.132, 0.9407], ["H", "4e", 0.2689, 0.0174, 0.1029], ["N", "4e", 0.0505, 0.7452, 0.417], ["Cl", "4e", 0.4191, 0.5801, 0.1705]], "relaxed_in": "r²SCAN+rVV10", "starting_structure": "a measured one from the Crystallography Open Database"}, "ground_state": {"method": "r²SCAN+rVV10", "program": "our DFT code", "energy_above_hull_meV_per_atom": 80, "magnetic_order": "none"}, "run_times": {"this_property": ["Our DFT code, r²SCAN+rVV10 single point with Bader charges (32 atoms, 126 k-points): 14 s on 16 vCPUs (AMD EPYC)."]}}